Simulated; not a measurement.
{"material": "amorphous Hf₅₄Y₂₄Al₁₁Ti₁₁ oxide", "nominal_atomic_percent": {"Al": 3.89, "Hf": 19.12, "O": 64.6, "Ti": 3.89, "Y": 8.5}, "how_its_cells_were_made": "The learned potential PET-MAD-S 1.6 cooled 6 melts of about 99 atoms (starting temperature 4200 to 4500 K) at 92 to 99 K/ps, with its pressure corrected to DFT's, to 45% of their starting temperature, and then to 300 K in a few ps. VASP, in r²SCAN+rVV10 without spin, then relaxed each glass's atoms and volume at 0 K. Springs kept the hot anions from pairing. So fast a quench leaves more disorder than a real glass has, and the composition may really crystallise or unmix.", "cell": "Number 1 of 6. One cell's values scatter about the glass's.", "atoms_in_the_cell": {"Al": 4, "Hf": 19, "O": 64, "Ti": 4, "Y": 8}, "structure": {"method": "A learned potential's quench, last relaxed in r²SCAN+rVV10 by our DFT code.", "cubic_cell_side_angstrom": 10.722, "positions_angstrom": {"Al": [[4.43, 9.65, 0.73], [3.42, 1.21, 3.1], [6.6, 0.24, 10.35], [1.66, 1.62, 1.06]], "Hf": [[8.17, 2.38, 5.02], [6.75, 5.44, 6.31], [4.31, 4.87, 8.58], [0.16, 6.41, 1.62], [5.22, 7.95, 3.81], [10.66, 3.05, 6.47], [4.49, 2.65, 5.78], [1.72, 9.05, 0.55], [5.71, 7.97, 8.75], [1.24, 5.63, 9.3], [8.72, 5.84, 9.76], [10.67, 1.01, 9.39], [10.43, 10.56, 6.21], [8.71, 5.36, 3.7], [9.08, 8.91, 9.35], [8.59, 8.52, 4.39], [3.62, 6.14, 0.88], [2.49, 4.09, 3.62], [3.55, 9.97, 5.95]], "O": [[2.81, 4.75, 10.09], [6.28, 1.61, 5.38], [5.77, 9.25, 10.35], [3.16, 9.84, 10.07], [8.69, 2.43, 6.98], [4.88, 0.71, 0.28], [5.1, 6.55, 2.31], [5.05, 1.8, 2.5], [10.64, 1.53, 1.19], [1.27, 3.92, 5.21], [7.01, 4.15, 4.7], [8.35, 5.48, 7.76], [2.93, 2.15, 4.55], [1.83, 1.63, 10.03], [6.4, 0.82, 8.7], [7.4, 7.32, 9.89], [0.97, 8.27, 2.23], [3.52, 8.34, 4.72], [9.55, 8.55, 6.37], [10.16, 7.15, 8.68], [2.67, 5.9, 4.77], [4.26, 0.04, 4.24], [2.5, 2.67, 2.12], [8.31, 9.71, 2.74], [4.45, 4.01, 4.13], [2.4, 0.15, 1.87], [5.88, 3.79, 7.24], [0.14, 9.8, 10.2], [7.52, 7.19, 3.15], [4.72, 6.49, 9.93], [4.84, 9.26, 7.36], [7.44, 8.76, 8.0], [9.51, 10.48, 8.11], [10.4, 1.54, 4.98], [5.58, 9.39, 2.2], [1.61, 9.72, 6.14], [2.68, 6.19, 7.91], [9.39, 7.37, 0.56], [7.36, 4.56, 2.31], [3.36, 3.94, 6.96], [10.06, 6.94, 3.55], [8.31, 6.58, 5.49], [5.65, 6.25, 4.77], [10.5, 9.54, 4.33], [7.62, 4.36, 10.31], [5.47, 6.32, 7.56], [0.62, 1.4, 7.48], [1.56, 7.08, 10.69], [0.56, 6.58, 6.09], [8.43, 0.06, 5.32], [4.85, 3.06, 9.69], [4.78, 4.32, 1.48], [8.28, 1.85, 3.05], [2.05, 5.53, 2.15], [3.52, 8.19, 1.25], [7.02, 1.91, 0.43], [9.43, 4.05, 5.1], [3.95, 1.06, 6.91], [10.46, 5.04, 10.57], [0.55, 4.51, 7.72], [6.55, 9.09, 4.87], [9.33, 2.34, 9.69], [10.02, 4.66, 2.36], [8.12, 10.07, 10.66]], "Ti": [[5.76, 4.95, 3.14], [2.04, 5.32, 6.33], [9.68, 6.8, 6.85], [5.33, 2.61, 0.83]], "Y": [[6.84, 10.45, 6.83], [7.36, 8.26, 1.24], [7.34, 2.83, 8.75], [6.46, 0.3, 3.42], [3.77, 1.04, 9.1], [8.91, 3.15, 1.07], [9.96, 0.42, 2.98], [1.33, 7.94, 4.41]]}}, "density": {"method": "The volume that VASP's r²SCAN+rVV10 gave after the learned potential's quench.", "known_error": "It was 4% from the measured density (root mean square) in 45 oxide glasses and dense films.", "g_per_cm3": 7.31}, "thermal_conductivity": {"method": "Calculated by the harmonic theory of Allen and Feldman, in r²SCAN+rVV10 without spin, by our plane-wave PAW DFT code. That relaxed the cell's atoms again at its volume, to 0.003 eV/Å, and found its force constants by perturbation theory, at 500 eV and Γ. They were interpolated to 4×4×4 wavevectors, with the long-ranged forces of the Born charges. A mode's diffusivity sums its couplings to the others by the heat flux, and we gave that sum's delta function a Gaussian's standard deviation of 1.2 meV, which is four spacings of the lower half of the modes. The modes have Bose–Einstein statistics, and the structure is frozen at every temperature. Anharmonicity, the long free paths of sound waves, any electrons' heat and a film's interfaces are left out.", "known_error": "It usually reads low, and it failed its check on films. For about 55 bulk oxide glasses at room temperature, it gave a median 0.8 of the measured value, and 0.65 to 1.1 for eight in ten. About a quarter of those were measured as diffusivities, which we multiplied by our own heat capacities. For 19 oxide and nitride films the median was 0.8 too, but that range was 0.5 to 1.6, and it predicted the changes between one laboratory's films no better than assuming none. In–Zn and In–Ga–Zn oxides read 0.45 to 0.75, and no oxide of Hf or Zr could be checked. Other temperatures are nearly unchecked, and the cold values can be much lower still, as Si₃N₄'s was at 100 K.", "at_300_k_w_per_m_k": 0.836, "along_x_y_and_z_at_300_k_w_per_m_k": [0.817, 0.822, 0.871], "by_temperature_w_per_m_k": {"100 K": 0.4, "150 K": 0.561, "200 K": 0.684, "250 K": 0.772, "300 K": 0.836, "400 K": 0.917, "500 K": 0.962, "600 K": 0.988}}, "dielectric_response": {"method": "Perturbation theory in r²SCAN+rVV10 by our DFT code, on a shifted 2×2×2 mesh, with the ions' part from the harmonic modes at Γ. One soft mode can dominate that part in a cell.", "known_error": "These weren't themselves checked against measurements. In 356 oxide cells both constants were a median 2% above those of a method in VASP, whose static constant erred by about 25% against measured oxides. That one was 1.6 to 1.8 times too high for five of nine films with much La or Zr, and only 0.4 to 0.6 of the four highest measured constants, those of Nb₂O₅, SrTa₂O₆, LaLuO₃ and a bismuth borate.", "electronic_dielectric_constant": 4.21, "static_dielectric_constant": 18.5, "mean_born_charges_e": {"Al": 2.95, "Hf": 4.91, "O": -2.42, "Ti": 4.61, "Y": 3.9}}, "run_times": ["r²SCAN+rVV10 relaxation, perturbation theory with a field and Allen–Feldman sums in our DFT code (99 atoms): 657 s on 16 vCPUs (AMD EPYC)."]}